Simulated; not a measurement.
{"formula": "PuOCl", "space_group": "R-3m", "property": "band gap", "method": {"name": "HSE06, without phonons or spin–orbit coupling", "program": "dft", "known_error": "We have no test on such magnets, and in our tests on four magnetic dioxides of actinides HSE06 missed the measured gap by 0.3 eV on average."}, "notes": ["HSE06's band edges were sought on its k-mesh, at points where the ground state's bands lie at or near their edges, and where its own levels pointed to a narrower gap. So a place that symmetry doesn't fix is usually taken from those bands, and is only rough.", "HSE06 with spin–orbit coupling isn't set up here for magnets.", "Spin–orbit coupling, which is left out, splits a partly filled f shell, and may change this gap markedly.", "Coordinates of k are in the reciprocal axes of the conventional cell.", "The remaining notes are on the crystal's structure and ground state.", "A partly filled 5f shell has several states in r²SCAN, and a calculation can end in one that is up to 0.1 eV per atom above the lowest, with another gap and another ranking of the magnetic orders.", "r²SCAN puts the filled 5f levels of plutonium too high and the empty ones too low, so the real gap may be much wider than r²SCAN's, as it was by 1.5 to 2 eV in our tests of three dioxides.", "r²SCAN+rVV10 can choose the wrong magnetic order, or give one to a crystal that really has none."], "caution": "The crystal's structure or ground state is in some doubt; see the notes after the results.", "values": {"band_gap_eV": 2.99, "gap_type": "indirect", "valence_top_at": "zone-boundary point k = (0.5, 0, 0.5)", "conduction_bottom_at": "near k = (0.25, 0.38, 1)", "least_direct_gap_eV": 3.04, "least_direct_gap_at": "near k = (0.37, 0.26, 0.4)", "band_gap_with_spin_orbit_eV": null}, "structure": {"cell": {"a": 3.93, "c": 28.074}, "sites": [["Pu", "6c", 0, 0, 0.2195], ["O", "6c", 0, 0, 0.1363], ["Cl", "6c", 0, 0, 0.385]], "relaxed_in": "r²SCAN+rVV10", "starting_structure": "a calculated one from the Alexandria database"}, "ground_state": {"method": "r²SCAN+rVV10", "program": "dft", "energy_above_hull_meV_per_atom": 63, "band_gap_eV": 0.71, "band_gap_with_spin_orbit_eV": 0.0, "magnetic_order": "antiferromagnetic"}, "notes_on_the_results": {"notes": ["The remaining notes are on the crystal's structure and ground state.", "The crystal lies 63 meV per atom above another structure of this formula, a measured one (COD 9009179) in space group P4/nmm.", "The ground state's moments on plutonium are the spins alone, without the orbital moments that spin–orbit coupling brings. The real moments on plutonium, and their order, may be quite different, or they may vanish.", "A distortion to a lower symmetry strains the crystal by up to 0.3% and shifts atoms by up to 0.02 Å, which is averaged out in the structure that is given."]}, "run_times": {"this_property": ["HSE06 single point with band energies, 2 runs (6 atoms, 64 k-points, bands at 5 k-points, spin-polarised): 3.1 to 7.9 min each on 16 vCPUs (Intel Xeon).", "PBEsol+U single point, 2 runs (6 atoms, 30 k-points, spin-polarised): 15 to 21 s each on 4 vCPUs.", "PBEsol+U search for the lowest filling of the orbitals (6 atoms, 30 k-points, spin-polarised, light settings): 31 s on 4 vCPUs (AMD EPYC).", "Together these used 3.0 vCPU-hours."]}}